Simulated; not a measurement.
{"formula": "Cs2Ac2ZrSe6", "space_group": "C2/m", "property": "point defect", "of": {"defect": "Se vacancy", "site": ["Se", "8j", 0.2149, 0.149, 0.6884]}, "method": {"name": "r²SCAN+rVV10 supercell at one k-point, searched from several starting structures in PBEsol, corrected for its size, and set against HSE06's band edges", "program": "VASP 6.6.1, with our DFT code for the band edges and the permittivity, and pydefect 0.10.1 for the correction", "known_error": "Seven anion vacancies' levels were 0.6 eV from measured ones on average; formation energies were 0.5 eV off for Schottky and Frenkel pairs, nearly all in halides, and a like calculation of neutral oxygen vacancies was 0.8 eV off."}, "notes": ["The remaining notes are on the crystal's structure and ground state.", "The gap in r²SCAN+rVV10 is typically 20 to 30% too narrow, by our tests.", "With spin–orbit coupling a gap in r²SCAN+rVV10 is usually too narrow, so it needn't be nearer the real one than the gap without."], "caution": "Some of these results are doubtful; see the notes after them.", "structure": {"cell": {"a": 7.598, "b": 12.943, "c": 8.81, "beta": 107.26}, "sites": [["Cs", "4g", 0, 0.174, 0], ["Ac", "4h", 0, 0.334, 0.5], ["Zr", "2c", 0, 0, 0.5], ["Se", "4i", 0.2288, 0, 0.3124], ["Se", "8j", 0.2149, 0.149, 0.6884]], "relaxed_in": "r²SCAN+rVV10", "starting_structure": "a calculated one from the Alexandria database"}, "values": {"host_band_gap_eV": 2.68, "stable_charges": [2, 1, 0], "further_charges_may_be_stable": true, "transition_levels": [{"charges": "+2/+1", "above_valence_band_eV": 1.81, "below_conduction_band_eV": 0.88}, {"charges": "+1/0", "above_valence_band_eV": null, "below_conduction_band_eV": null}], "formation_energy_with_fermi_level_at_valence_band_top_eV": {"+2": -1.42, "+1": 0.39, "0": null}, "formation_energy_with_fermi_level_in_mid_gap_eV": 1.27, "growth_for_these_energies": {"favours_the_defect": "most", "chemical_potentials_from_elements_at_0_K_eV": {"Se": -1.7}, "in_equilibrium_with": ["the phases into which the crystal would decompose, in its place", "solid CsAcSe₂ from Alexandria", "solid Ac₂ZrSe₅ (structure by analogy)", "solid Cs₂ZrSe₃ from the Materials Project", "solid CsZr₂Se₄ from our own calculations"]}, "opposite_growth": {"chemical_potentials_from_elements_at_0_K_eV": {"Se": -0.47}, "in_equilibrium_with": ["the phases into which the crystal would decompose, in its place", "solid CsAcSe₂ from Alexandria", "solid Ac₂ZrSe₅ (structure by analogy)", "solid Cs₂ZrSe₃ from the Materials Project", "solid AcSe₂ (structure by analogy)"], "adds_to_formation_energy_eV": 1.23}, "unpaired_electrons": {"+2": 0, "+1": 1}, "capture_of_a_carrier": {"charge_before": 1, "captures": "hole", "zero_phonon_line_eV": 1.81, "relaxation_energy_eV": 0.58, "mean_phonon_energy_meV": 17, "huang_rhys_factor": 33.1, "classical_barrier_to_nonradiative_capture_eV": 0.66, "emission_peak_if_radiative_eV": 1.23, "emission_width_at_300_K_eV": 0.41}}, "ground_state": {"method": "r²SCAN+rVV10", "program": "our DFT code", "energy_above_hull_meV_per_atom": 68, "magnetic_order": "none"}, "notes_on_the_results": {"notes": ["Charges from +2 to 0 were calculated, in a supercell of 55 atoms whose images lie 12.9 Å apart. There, at one mean-value k-point, away from Γ, VASP relaxed six defect structures with PBEsol, and then, with r²SCAN+rVV10, the best at each charge that the defect held. A relaxation stops, often at its first step in the second functional, once it is predicted to gain under 4 meV more in the first or 8 meV in the second, and that gain is counted. One that runs out of steps may have up to 50 meV left. The size correction (after Kumagai and Oba) uses a static permittivity of 6.8 to 16.9 by axis. Of two sites it is on the one that is lowest at a charge of +2, by 0.13 eV in PBEsol. Its other charges were started only there, and on another site its levels may differ.", "Aligned by the mean electrostatic potential, HSE06's valence-band top lies 0.27 eV below r²SCAN+rVV10's, and its conduction-band bottom 0.23 eV above r²SCAN+rVV10's, whose gap is 2.18 eV with the supercell's settings. These values leave out spin–orbit coupling, which narrows the ground state's gap by 0.14 eV. Unless it is said below, a deep level stays put while those edges move, so its depth changes by that edge's shift.", "The level (+1/0) isn't given: a further electron may well be held like the one before it, but this method can't show how deeply. It isn't known whether the defect can turn negative.", "At a charge of +2, its nearest Zr (at first 2.74 Å away) moves about 0.45 Å outwards, and its 2 nearest Ac (at first 3.10 Å away) move about 0.25 Å outwards. At a charge of +1, with one unpaired electron and 69% of the atoms' spin on one Zr and two Ac, its nearest Zr (at first 2.74 Å away) moves about 0.3 Å outwards, and its 2 nearest Ac (at first 3.10 Å away) move about 0.05 Å outwards.", "These energies put the crystal 68 meV per atom above its competing phases of other formulas, so it is taken as level with them, which narrows the chemical potentials' range or fixes them.", "At a charge of +1 the defect can capture a hole from the valence-band top, which frees 1.81 eV. The atoms then move, by 5.6 amu^½ Å in mass-weighted distance, and give 0.58 eV to phonons, so the emission peaks at 1.23 eV. Of that relaxation, 0.19 eV is the correction for the cell's size, mostly for the ions' polarisation beyond it. The motion and its forces are only those within the cell. By the forces that set off that motion, the phonons' mean energy is 17 meV, and so the Huang–Rhys factor is 33. That makes the band 0.24 eV wide at half its height in the cold, and 0.41 eV at 300 K. The two states' parabolas cross 0.66 eV up, which is the classical barrier to capture without light. Any error in HSE06's gap passes into these energies. Stiff modes rule the phonons' mean energy, so the Huang–Rhys factor is a lower bound. The hole is taken from its band's edge, though by this method it first traps itself in this crystal, by 0.20 eV, which would lower the zero-phonon line by as much. In our tests in GaN, this method's emission peaks were 0.15 to 0.9 eV too low.", "These numbers aren't settled, and are only for information. With the Fermi level at the valence-band top, the formation energy came out at 3.00 eV or less at a charge of 0. A bound isn't a run's energy, but that of the next charge with a weakly bound carrier added.", "With the Fermi level less than 0.71 eV above the valence-band top its energy is below zero, so it would form until it had pushed the Fermi level back. No growth is in equilibrium with so unstable a crystal. Its own atoms' chemical potentials are on average 0.07 eV higher than those that are used, and one element's may be many times that, which would shift the formation energies, but not the levels.", "HSE06 often makes so wide a gap too narrow, by a few tenths of an eV or, in the widest, by over 2 eV, so levels may lie further from one edge or both than is given, and one just inside the true gap may be missed. The edges' error also passes into the formation energies of charged states, and of those with a shallow or localised carrier."]}, "run_times": {"this_property": ["Our DFT code, r²SCAN single point, 2 runs (11 atoms): 26 s (3×3×3 k-mesh) and 26 s (100 k-points) on 4 vCPUs.", "Our DFT code, r²SCAN single point with band energies (11 atoms, 3×3×3 k-mesh, bands at 77 k-points): 9 s on 16 vCPUs (AMD EPYC).", "Our DFT code, r²SCAN single point with band energies, 2 runs (11 atoms): 16 s (3×3×3 k-mesh, bands at 10 k-points) and 47 s (48 k-points, bands at 4 k-points) on 4 vCPUs.", "Our DFT code, HSE06 single point with band energies (11 atoms, 3×3×3 k-mesh, bands at 3 k-points): 99 s on 32 vCPUs (AMD EPYC).", "Our DFT code, r²SCAN DFPT Γ-point phonons, permittivity and Born charges with their ground state (11 atoms, 45 k-points, 144-point k-mesh for the field's response in a reduced basis): 19 min on 16 vCPUs (Intel Xeon).", "pydefect, finite-size charge corrections, 8 runs: 2 to 3 s each on 4 vCPUs, summing to 18 s.", "Its runs, timed or not, include those on the perfect crystal, and any on an element, but not those behind its hull of competing phases."]}}